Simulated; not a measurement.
{"formula": "MoCl5", "space_group": "P-1", "property": "a calculation that gave no result", "of": {"calculation": "magnetocrystalline anisotropy", "settings": {"functional": "r2SCAN", "self-consistent": false}}, "method": {"name": "magnetocrystalline anisotropy, for the crystal as relaxed in r²SCAN+U+rVV10 (U = 2.7 eV on Mo)", "program": "dft"}, "notes": ["The remaining notes are on the crystal's structure and ground state.", "r²SCAN+U+rVV10 can choose the wrong magnetic order, or give one to a crystal that really has none."], "caution": "The crystal's structure or ground state is in some doubt; see the notes after the results.", "structure": {"cell": {"a": 6.039, "b": 6.549, "c": 8.998, "alpha": 108.37, "beta": 90.77, "gamma": 115.96}, "sites": [["Mo", "2i", 0.1035, 0.2133, 0.2168], ["Cl", "2i", 0.0631, 0.8079, 0.5603], ["Cl", "2i", 0.1283, 0.6291, 0.8568], ["Cl", "2i", 0.2547, 0.1957, 0.9549], ["Cl", "2i", 0.301, 0.9953, 0.2385], ["Cl", "2i", 0.4398, 0.5807, 0.3429]], "relaxed_in": "r²SCAN+U+rVV10 (U = 2.7 eV on Mo)", "starting_structure": "a measured one from the Crystallography Open Database"}, "ground_state": {"method": "r²SCAN+U+rVV10", "program": "dft", "energy_above_hull_meV_per_atom": 0, "magnetic_order": "ferromagnetic", "kind_of_order_is_decided_in_this_method": false}, "notes_on_the_results": {"notes": ["The anisotropy is not settled, since second variation couldn't be solved, and self-consistent runs alone aren't made for an order of so low a symmetry. The finest k-mesh has 60 points, with a smearing of 0.05 eV.", "The remaining notes are on the crystal's structure and ground state.", "The magnetic order is undecided, since the lowest states are too close to rank with confidence.", "The gap depends on the order: in r²SCAN+U+rVV10 and on the same k-points, another state, with opposed spins and no net moment, has a gap that is 0.21 eV wider.", "A U works against bonds between atoms of Mo or W, and favours moments in their place. In this crystal, atoms of Mo or W have moments, and their polyhedra share edges or faces. Not all such neighbours really bond. But if these do, their moments, their couplings and the gap may be false, and a form with shorter bonds may be more stable.", "The gap in r²SCAN+U+rVV10 may be too narrow, but a U on Mo or W can also open a gap in a crystal that is really a metal."]}, "run_times": {"this_calculation": ["r²SCAN single point with force-theorem magnetic anisotropy, stopped by an error (12 atoms, 60 k-points, spin-polarised): 40 s on 16 vCPUs (AMD EPYC).", "r²SCAN single point (12 atoms, 60 k-points, spin-polarised): 15 s on 16 vCPUs (AMD EPYC).", "pymatgen, Ewald sums of magnetic dipoles: 1 s on 4 vCPUs (AMD EPYC).", "Together these used 15 vCPU-minutes."]}}